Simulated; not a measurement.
{"film": "amorphous In–Ga–Zn oxide (In:Ga:Zn = 2:1:2)", "defect": "one N in place of an O", "series": "N atoms in place of O in amorphous In–Ga–Zn oxide (In:Ga:Zn = 2:1:2), from site to site", "method": "Plane-wave PAW DFT in our DFT code, at the one k-point (¼, ¼, ¼) and at the film's own fixed lattice. r²SCAN found the structures, with the middle of a smooth cutoff at 330 eV in the searches and then at 540 eV. HSE06, DD-PBE0 and HISS are single points at those structures, at 510 eV. DD-PBE0 has 1/ε∞ = 0.265 of exact exchange, by the film's calculated ε∞, and HISS is a double range-separated hybrid. An even number of electrons was relaxed without spin, and then tested for a lower magnetic state in r²SCAN, but not in the hybrids. \"HSE06, relaxed\" is no single point, but has each structure converged again in HSE06. At each charge DFT relaxed starting structures about the site. Where a first round of those gave a form of the wanted sort, with an even number of electrons, a learned potential proposed more. The lowest form of that sort was taken, which needn't be the lowest in the cell. Where hops were searched, it then settled, step by step, into any lower minimum that it reaches with its charge kept, either over less than 0.2 eV or, if that minimum is no hop away, by a way no higher than its lowest hop. The film wasn't annealed about it. At −1 it's the ion N³⁻ at the chosen O's site, or within 2.5 Å of it. At 0 that N has one hole, and at +1 it's bonded to a neighbouring O, wherever the two then lie. A lone N with two holes, or one that is bonded to several O, wasn't searched. A single hole counts as trapped if two atoms have at least 0.45 of its spin in r²SCAN, by Hirshfeld's moments. r²SCAN tends to spread a hole, and to distort the film too little about it. It may find none where a hybrid would, and the hybrids' single points may bind one too weakly. That, or a missed form, would make the correlation energy U too low. A formation energy has the Fermi level at the same method's conduction edge, counts N from ½N₂ and O from ½O₂ at rest, and has Kumagai and Oba's correction for a charge's images. A level (q/q′) is the Fermi level at which those charges' lowest forms tie. Unless they say otherwise, levels are counted from the same method's conduction edge in the perfect cell, with its atoms at rest, so a positive one is in the band. The valence edge is that cell's highest filled level, and a level under it means that the holes would rather be in the band. Two charges' forms may lie at different places, and what is calculated from both then includes the energy of that move. The edges are from a 2×2×2 mesh through Γ. Electrons that spread over more than a quarter of the atoms are the band's, and give no value. Atoms' charges and spins, lengths and harmonic wavenumbers are r²SCAN's, the last with all but the defect's own atoms held. A free energy adds the ideal gases, those atoms' modes and an O₂'s spin states, less the chosen O's three modes for each O of the film that those atoms include or replace, and no other change in the film's vibrations or edges. To see whether the glass itself had relaxed, each of r²SCAN's forms was undone and relaxed, which can miss a gain. A form one hop away wasn't, and may include one. It's the end of a hop that was recorded, and others may end lower. In, Ga and Zn count as bonded to O, F or N within 2.65, 2.35 and 2.5 Å, and to Cl within 0.35 more. Two anions are bonded within 2.1 Å, or 2.3 with Cl. A metal's count of O leaves out an added O₂. Its bond to O is broken or made if it passes that length by 0.15 Å on both sides. Coordinates are in Å from the middle of the defect's anions, or from the O that has most of a lone hole, as are a form's distances to the chosen site and to other forms. The film's change leaves out any atom that is added or taken out, with its bonds.", "film's_making": "The film is modelled by 7 cubic, periodic and stoichiometric cells of 161 atoms, with no surface and no hydrogen of their own. A learned potential cooled each from a melt, at 10 K/ps from 1,900 to 700 K, at no pressure. 1 more of this film's cells was dropped for beginning to crystallise. r²SCAN relaxed the cells to zero pressure, though a cube keeps a shear stress of about 1 GPa, and aged them: it put a vacancy (neutral, and +2) or a proton at each O, or a hydride beside each metal atom, relaxed, undid that and relaxed again, and kept any form that was over 0.04 eV lower with no O–O or metal–metal bond. A wider search can still find lower ones. A sputtered or ALD film isn't made so, and its structure may differ.", "known_errors": "At 30 sites of ten such defects in three compositions, r²SCAN's search was repeated with up to twice the starts and other random shakes. Of their 55 forms, 51 kept their energy within 0.05 eV. The other four differed by 0.3 to 0.5 eV (20 to 35% of r²SCAN's mean gap), two each way, so a search can miss a lower form. In cells four times as large, relaxed again in r²SCAN at the lower cutoff and with no new search, 55 formation energies moved by 0.13 eV, and 39 levels by 0.12 (root mean squares; both about 9% of that gap). Those of charged added O, of two holes and of two trapped electrons moved by up to 0.5. At the same structures, 16 r²SCAN levels differed in VASP by 0.04 eV, and 47 formation energies by 0.08 (root mean squares; 3 and 6% of that gap). From each method's conduction edge, 27 two-electron levels of added O, and of N, F or Cl in an O's place, lay on average 0.60 eV higher in r²SCAN than in the RPA with G₀W₀'s edge, and 0.42 higher in HSE06 (20 and 14% of G₀W₀'s gap). DD-PBE0's and HISS's differed from the RPA's by 2 and 4% of it (root mean squares).", "lab_check": "No energy or level of this defect in an amorphous film was compared with a measurement, so those and their trends with composition are unchecked. In crystals, the enthalpies of making Zn₃N₂, GaN and InN from their metals' oxides and N₂, with O₂ given off, were compared with measured ones, at 298 K and with r²SCAN's harmonic modes. HSE06's were 8% too low (0.39 eV for each N; a root mean square), which misses our bar of 0.2 eV, DD-PBE0's 8%, r²SCAN's 6% and HISS's 3%. HSE06's changes between metals were off by 22% of the measured changes, within our bar of 50%. In crystalline ZnO, the (0/−1) level's depth under the conduction edge was compared with a measured optical threshold. HSE06's was 45% too shallow (0.95 eV), which misses our bar of 0.3 eV, r²SCAN's 72%, DD-PBE0's 30% and HISS's 27%, though a threshold can overstate a level's depth. There HSE06 puts most of the neutral form's hole on N, as is observed. The level's change between oxides is unchecked. HSE06's gap of amorphous InGaZnO₄ is 21% under measured ones, and DD-PBE0's and HISS's are 8 to 9% over.", "cell": {"atoms": "In28 Ga14 Zn28 O91", "side_Å": 12.71, "film's_density_g/cm³": 6.03}, "site": "cell 2, site 106 (Ga2Zn), an O that was chosen at random, apart from its cell's others", "that_O_in_the_perfect_film": {"its_metals_(and_how_many_O_each_has)": "Ga at 1.82 Å (4 O), Ga at 1.85 Å (4 O), Zn at 1.98 Å (4 O)", "Bader_charge_e": -1.33, "electron's_potential_energy_over_the_mean_at_O_eV": -0.21, "atoms_within_3.5_Å_of_it_xyz": "O 0.00 0.00 0.00; Ga 1.20 -1.05 -0.88; Ga 0.13 1.23 1.38; Zn -1.70 -1.01 0.16; O -1.58 1.93 1.08; O 1.81 -2.03 0.58; O -2.41 -0.03 -1.46; Zn 0.46 -1.75 2.29; O 0.75 0.21 2.82; O 2.28 0.07 -1.88; O 0.33 -2.44 -1.71; O -1.68 -1.37 2.14; O -0.20 2.68 -1.55; In -2.28 2.07 -0.88; O 1.20 2.71 1.33; In 0.92 1.53 -2.94"}, "cell's_gap_eV": {"r²SCAN": 1.16, "HSE06": 2.25, "DD-PBE0": 3.09, "HISS": 3.15, "HSE06, relaxed": 2.33}, "calculated_static_permittivity_in_the_correction": 13.2, "charges": [{"charge": "+1", "starting_structures": "33", "it_is": "N bonded to an O", "bonds": ["O–N at 1.532 Å"], "its_anions": [{"atom": "O", "its_metals_(and_how_many_O_each_has)": "Zn at 2.00 Å (5 O), In at 2.34 Å (6 O)", "Bader_charge_e": -0.88}, {"atom": "N", "its_metals_(and_how_many_O_each_has)": "Ga at 1.88 Å (3 O), Ga at 1.96 Å (3 O), Zn at 2.05 Å (3 O)", "Bader_charge_e": -0.94}], "from_the_chosen_site_Å": 1.44, "film's_change": {"furthest_move": "Ga by 0.84 Å", "move_over_0.5_Å": "1 Ga and 2 O", "bonds_broken": "1 In–O and 2 Ga–O", "bonds_made": "1 Ga–O"}, "atoms_within_3.5_Å_xyz": "O 0.46 -0.55 0.28; N -0.46 0.55 -0.28; Ga -0.04 0.24 -2.09; Zn -0.51 -0.69 2.03; Ga -0.47 2.16 0.83; Zn -2.43 -0.01 -0.24; In 0.07 -2.71 -0.53; O -0.40 -1.54 -2.28; O -0.04 1.34 2.46; O -2.53 -0.36 1.74; O -1.02 -2.67 1.26; O 1.50 1.21 -2.48; In 2.79 -1.80 0.79", "its_own_atoms'_wavenumbers_cm⁻¹": [756, 742, 483, 407, 329, 276], "highest_filled_Kohn–Sham_level,_where_it's_over_the_valence_edge_and_lies_at_the_defect,_from_the_conduction_edge_eV": {"HSE06, relaxed": -2.09}, "formation_energy_eV": {"r²SCAN": 5.23, "HSE06": 5.28, "DD-PBE0": 5.66, "HISS": 5.8, "HSE06, relaxed": 5.29}, "of_which_the_images'_correction_in_r²SCAN_eV": 0.08, "to_add_for_a_free_energy_eV": {"against": "1 bar of N₂ and 0.2 bar of O₂"}}, {"charge": "0", "starting_structures": "7, of which 1 shared their charge with a band, or had no bond to hold it", "its_anions": [{"atom": "N", "its_metals_(and_how_many_O_each_has)": "Ga at 1.87 Å (3 O), Ga at 1.89 Å (3 O), Zn at 1.95 Å (3 O)", "Bader_charge_e": -1.2, "spin": 0.73}], "atoms_with_at_least_0.1_of_the_hole's_spin": [{"atom": "N", "its_metals_(and_how_many_O_each_has)": "Ga at 1.87 Å (3 O), Ga at 1.89 Å (3 O), Zn at 1.95 Å (3 O)", "Bader_charge_e": -1.2, "spin": 0.73, "is_the_defect's_own_atom": true}], "from_the_chosen_site_Å": 0.12, "film's_change": {"furthest_move": "O by 0.08 Å"}, "atoms_within_3.5_Å_xyz": "N 0.00 0.00 0.00; Ga 1.20 -0.99 -1.04; Ga 0.12 1.35 1.31; Zn -1.67 -0.99 0.10; O 1.81 -1.95 0.46; Zn 0.42 -1.65 2.21; O -1.58 2.09 1.00; O -2.38 0.06 -1.54; O 0.73 0.30 2.76; O -1.73 -1.33 2.11; O 0.35 -2.39 -1.85; O 2.30 0.14 -2.01; O -0.19 2.71 -1.62; In -2.30 2.17 -0.96; O 1.22 2.82 1.27", "formation_energy_eV": {"r²SCAN": 4.51, "HSE06": 4.61, "DD-PBE0": 4.62, "HISS": 4.68, "HSE06, relaxed": 4.61}}, {"charge": "−1", "starting_structures": "25", "it_is": "a nitride ion", "its_anions": [{"atom": "N", "its_metals_(and_how_many_O_each_has)": "Ga at 1.85 Å (3 O), Ga at 1.87 Å (3 O), Zn at 1.94 Å (3 O), Zn at 2.07 Å (4 O)", "Bader_charge_e": -1.6}], "from_the_chosen_site_Å": 0.7, "film's_change": {"furthest_move": "O by 0.98 Å", "move_over_0.5_Å": "1 O", "bonds_broken": "1 In–O and 1 Zn–O"}, "atoms_within_3.5_Å_xyz": "N 0.00 0.00 0.00; Ga 0.96 -0.67 -1.43; Ga -0.02 1.63 0.91; Zn -1.81 -0.61 -0.32; Zn 0.07 -1.13 1.74; O 0.41 0.85 2.59; O -2.06 -0.95 1.78; O 2.04 -1.97 -0.68; O -1.73 2.42 0.57; O -0.11 -1.75 -2.49; O 2.03 0.54 -2.41; O -2.56 0.41 -1.94; O -0.32 -3.09 1.17; O 1.03 3.16 0.85", "its_own_atoms'_wavenumbers_cm⁻¹": [815, 576, 412], "highest_filled_Kohn–Sham_level,_where_it's_over_the_valence_edge_and_lies_at_the_defect,_from_the_conduction_edge_eV": {"r²SCAN": -0.66, "HSE06": -1.61, "DD-PBE0": -2.43, "HISS": -2.41, "HSE06, relaxed": -1.65}, "formation_energy_eV": {"r²SCAN": 4.24, "HSE06": 3.98, "DD-PBE0": 3.64, "HISS": 3.73, "HSE06, relaxed": 3.94}, "of_which_the_images'_correction_in_r²SCAN_eV": 0.12, "to_add_for_a_free_energy_eV": {"against": "1 bar of N₂ and 0.2 bar of O₂", "100 °C": -0.05}}], "between_the_charges'_forms_in_r²SCAN_Å": {"+1 and 0": 1.3, "+1 and −1": 0.9, "0 and −1": 0.6}, "levels_from_the_conduction_edge_eV": {"(+1/−1)": {"r²SCAN": -0.49, "HSE06": -0.65, "DD-PBE0": -1.01, "HISS": -1.03, "HSE06, relaxed": -0.68}, "(+1/0)": {"r²SCAN": -0.72, "HSE06": -0.67, "DD-PBE0": -1.04, "HISS": -1.12, "HSE06, relaxed": -0.69}, "(0/−1)": {"r²SCAN": -0.27, "HSE06": -0.62, "DD-PBE0": -0.98, "HISS": -0.95, "HSE06, relaxed": -0.67}}, "those_levels_over_the_valence_edge_eV": {"(+1/−1)": {"r²SCAN": 0.66, "HSE06": 1.61, "DD-PBE0": 2.08, "HISS": 2.11, "HSE06, relaxed": 1.66}, "(+1/0)": {"r²SCAN": 0.44, "HSE06": 1.58, "DD-PBE0": 2.05, "HISS": 2.03, "HSE06, relaxed": 1.65}, "(0/−1)": {"r²SCAN": 0.89, "HSE06": 1.63, "DD-PBE0": 2.12, "HISS": 2.2, "HSE06, relaxed": 1.67}}, "correlation_energy_U,_the_second_electron's_level_less_the_first's_eV": {"r²SCAN": 0.45, "HSE06": 0.05, "DD-PBE0": 0.07, "HISS": 0.17, "HSE06, relaxed": 0.02}, "stablest_of_these_charges_at_the_conduction_edge,_before_any_hop": {"r²SCAN": "−1", "HSE06": "−1", "DD-PBE0": "−1", "HISS": "−1", "HSE06, relaxed": "−1"}, "those_methods_agree_on_it": true, "formation_energy_of_this_site's_bare_vacancy,_before_any_settling_elsewhere,_by_charge_eV": {"+2": {"r²SCAN": 3.09, "HSE06": 3.22, "DD-PBE0": 3.96, "HISS": 4.13, "HSE06, relaxed": 3.29}, "0": {"r²SCAN": 3.89, "HSE06": 3.77, "DD-PBE0": 3.82, "HISS": 4.28, "HSE06, relaxed": 3.76}}, "energy_of_filling_it_from_½N₂,_with_electrons_at_the_conduction_edge_eV": {"from charge 0 to −1": {"r²SCAN": 0.35, "HSE06": 0.22, "DD-PBE0": -0.18, "HISS": -0.55, "HSE06, relaxed": 0.18}, "from charge +2 to −1": {"r²SCAN": 1.15, "HSE06": 0.76, "DD-PBE0": -0.32, "HISS": -0.39, "HSE06, relaxed": 0.65}}, "note_on_the_runs": "A run of rough relaxations has up to four, with the time of all and the steps of the longest.", "run_times": ["rough r²SCAN relaxations of a search, in our DFT code, 26 runs (161 atoms): 71 to 1,265 s each on 4 vCPUs (AMD EPYC, Intel Xeon).", "relaxations with a learned potential, and not DFT, 2 runs (161 atoms): 5 to 7 s each on one shared H100.", "r²SCAN relaxation and single point, in our DFT code, 3 runs (161 atoms): 279 to 485 s each on 8 vCPUs (AMD EPYC 9755).", "single points in HSE06, DD-PBE0, HISS, with the search for lower states, in our DFT code, 3 runs (161 atoms): 38 to 106 s each on one H100.", "HSE06 relaxation and single point, in our DFT code, 3 runs (161 atoms): 21 to 42 s each on one H100.", "r²SCAN force constants by finite differences, in our DFT code, 3 runs (161 atoms): 215 to 858 s each on 8 vCPUs (AMD EPYC, AMD EPYC 9755).", "the molecule N₂ in each method, with its modes, in our DFT code (2 atoms): 119 s on 8 vCPUs (AMD EPYC).", "the molecule O₂ in each method, in our DFT code (2 atoms): 48 s on one H200.", "rough r²SCAN relaxations of a search, in our DFT code (161 atoms): 52 s on 8 vCPUs (AMD EPYC).", "r²SCAN relaxation and single point, in our DFT code (161 atoms): 11 s on one H200.", "single points in HSE06, DD-PBE0, HISS, with the search for lower states, in our DFT code (161 atoms): 35 s on one H200.", "HSE06 relaxation and single point, in our DFT code (161 atoms): 22 s on one H200.", "single points in r²SCAN, HSE06, DD-PBE0, HISS, with the search for lower states, in our DFT code (161 atoms): 107 s on one H200.", "single points in HSE06, with the search for lower states, in our DFT code (161 atoms): 33 s on one H200."]}